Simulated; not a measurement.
{"formula": "KBiO2", "space_group": "C2/c", "property": "Seebeck coefficient against doping and temperature", "of": {"carriers": "electrons"}, "method": {"name": "Boltzmann equation at a constant relaxation time, on r²SCAN's bands with spin–orbit coupling", "program": "The DFT code and BoltzTraP2 26.3.1", "known_error": "In our only tests with gaps over 1 eV in r²SCAN, on three oxides and TiCoSb, whose gaps reach 2.2 eV, it fell short of all 14 measured coefficients, typically by a third."}, "notes": ["BoltzTraP2 interpolated the bands from 253 k-points that symmetry leaves distinct, and misses further points near the edges by about 1 meV.", "Each mass is that of one parabolic band with as many electrons and the same conductivity or Seebeck coefficient.", "The values without an axis are for grains of all orientations side by side. In so low a symmetry the axes are the conductivity's principal ones, which are found anew at each doping and temperature.", "While one sign of carrier conducts, the coefficient depends on how the relaxation time changes with energy, and not on its length. The second set of values has scattering in proportion to the density of states, which in doped crystals missed measurements by more, nearly always falling short, and sometimes had the wrong sign.", "The highest power factor is sought among the dopings of 10¹⁷ to 10²¹ per cm³ that give the coefficient the carriers' own sign, and leave the Fermi level within 0.5 eV of the gap.", "Doping only moves the Fermi level in the static crystal's bands, which is crude at 10²¹ per cm³. Phonon drag and polarons are left out, and whether the crystal can be so doped or so heated isn't calculated."], "caution": "The crystal's structure or ground state is in some doubt; see the notes after the results.", "values": {"net_doping_per_cm3": [1e+18, 1e+19, 1e+20, 1e+21], "seebeck_coefficient_microvolt_per_K": {"300 K": [-457, -262, -95, -22], "600 K": [-543, -346, -161, -45], "900 K": [-595, -397, -207, -69]}, "seebeck_coefficient_with_scattering_by_density_of_states_microvolt_per_K": {"300 K": [-412, -221, -68, -6], "600 K": [-499, -303, -123, -14], "900 K": [-547, -350, -162, -24]}, "seebeck_coefficient_by_axis_microvolt_per_K": {"best conducting": {"300 K": [-454, -259, -93, -21], "600 K": [-539, -342, -157, -43], "900 K": [-589, -392, -201, -65]}, "second": {"300 K": [-455, -260, -94, -22], "600 K": [-541, -344, -159, -46], "900 K": [-592, -395, -205, -69]}, "third": {"300 K": [-469, -274, -105, -25], "600 K": [-558, -361, -174, -50], "900 K": [-610, -413, -221, -73]}}, "conductivity_over_relaxation_time_1e18_per_ohm_m_s": {"300 K": [0.041, 0.4, 4.0, 33], "600 K": [0.04, 0.4, 3.9, 32], "900 K": [0.038, 0.38, 3.8, 32]}, "conductivity_over_relaxation_time_by_axis_1e18_per_ohm_m_s": {"best conducting": {"300 K": [0.053, 0.53, 5.1, 38], "600 K": [0.051, 0.51, 4.9, 37], "900 K": [0.048, 0.48, 4.7, 37]}, "second": {"300 K": [0.048, 0.48, 4.6, 37], "600 K": [0.046, 0.46, 4.5, 36], "900 K": [0.044, 0.44, 4.3, 36]}, "third": {"300 K": [0.02, 0.21, 2.3, 24], "600 K": [0.022, 0.22, 2.3, 24], "900 K": [0.023, 0.23, 2.4, 23]}}, "fermi_level_above_the_conduction_band_bottom_eV": {"300 K": [-0.07, -0.01, 0.1, 0.45], "600 K": [-0.2, -0.08, 0.08, 0.45], "900 K": [-0.35, -0.17, 0.04, 0.43]}, "conductivity_mass_in_electron_masses": {"300 K": [0.7, 0.7, 0.71, 0.86], "600 K": [0.71, 0.71, 0.72, 0.87], "900 K": [0.73, 0.73, 0.75, 0.89]}, "seebeck_mass_in_electron_masses": {"300 K": [0.75, 0.75, 0.73, 0.75], "600 K": [0.74, 0.74, 0.73, 0.76], "900 K": [0.73, 0.73, 0.73, 0.78]}, "highest_power_factor_over_relaxation_time_1e10_W_per_m_K2_s": {"300 K": 3.9, "600 K": 10, "900 K": 18}, "doping_at_that_power_factor_per_cm3": {"300 K": 5e+19, "600 K": 1e+20, "900 K": 3e+20}, "seebeck_coefficient_at_that_power_factor_microvolt_per_K": {"300 K": -136, "600 K": -139, "900 K": -140}, "gap_of_these_bands_eV": 2.1}, "structure": {"cell": {"a": 7.855, "b": 7.963, "c": 6.602, "beta": 132.21}, "sites": [["K", "4e", 0, 0.1195, 0.25], ["Bi", "4e", 0, 0.6449, 0.25], ["O", "8f", 0.2167, 0.1854, 0.7768]], "relaxed_in": "r²SCAN", "starting_structure": "a measured one from the Crystallography Open Database"}, "ground_state": {"method": "r²SCAN", "program": "dft", "energy_above_hull_meV_per_atom": 0, "magnetic_order": "none"}, "notes_on_the_results": {"notes": ["The bands have a gap of 2.10 eV, against a gap of 2.15 eV without spin–orbit coupling.", "Within 0.3 eV of their bottom, the conduction bands have minima at the zone-boundary point k = (0, 1, 0) (one valley). Here k is in the reciprocal axes of the conventional cell. Valleys with a barrier of under 15 meV between them count as one.", "The remaining notes are on the crystal's structure and ground state.", "Its cell's c ends 11% longer than in the measured structure from which it began, which is beyond the usual error.", "Without spin–orbit coupling, a wide gap in r²SCAN of an oxide of Bi is typically within about 10% of the measured edge of absorption."]}, "run_times": {"this_property": ["r²SCAN+SOC single point with band energies, 2 runs (8 atoms, 60 k-points): 13 s (bands at 42 k-points) and 22 s (bands at 76 k-points) on 4 vCPUs (Intel Xeon 6975P-C).", "r²SCAN+SOC single point with band energies (8 atoms, 60 k-points, bands at 163 k-points): 13 s on 16 vCPUs (AMD EPYC).", "BoltzTraP2, band interpolation and Boltzmann transport (8 atoms, 4 bands, 253 irreducible k-points): 10 s on 4 vCPUs (AMD EPYC).", "BoltzTraP2, band interpolation and search for valleys (8 atoms, 4 bands, 253 irreducible k-points): 3 s on 4 vCPUs (AMD EPYC).", "Together these used 6.7 vCPU-minutes."]}}